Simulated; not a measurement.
{"formula": "Ba2YPd3Sb4", "space_group": "P-4m2", "property": "electric field gradients and quadrupole couplings", "method": {"name": "r²SCAN+rVV10", "program": "our DFT code", "known_error": "In our tests on 74 crystals, 83 quadrupole couplings of various elements lay typically 10% from the measured ones, and within 25% four times in five, though small ones can be far off."}, "notes": ["The gradients are for atoms at rest. Vzz is the tensor's principal value of largest size. A coupling is the size of eQVzz/h, for the isotope's tabulated quadrupole moment Q (Stone, IAEA, INDC(NDS)-0833, 2021). A site's number counts its element's sites in the structure's order.", "Spin–orbit coupling is left out, which can move the gradients at and beside Sb. In our tests it moved some heavy elements' by next to nothing, and Bi's in Bi₂Se₃ by over half."], "caution": "Some of these results are doubtful; see the notes after them.", "structure": {"cell": {"a": 4.732, "c": 11.725}, "sites": [["Ba", "2g", 0, 0.5, 0.2668], ["Y", "1a", 0, 0, 0], ["Pd", "1b", 0.5, 0.5, 0], ["Pd", "2g", 0, 0.5, 0.6122], ["Sb", "1c", 0.5, 0.5, 0.5], ["Sb", "1d", 0, 0, 0.5], ["Sb", "2g", 0, 0.5, 0.8486]], "relaxed_in": "r²SCAN+rVV10", "starting_structure": "a calculated one from the Alexandria database"}, "values": {"sites": {"Ba": {"Vzz_1e21_V_per_m2": 4.27, "asymmetry": 0.19, "isotope": "137Ba", "quadrupole_coupling_size_MHz": 24.4, "highest_NQR_line_MHz": 12.3}, "Y": {"Vzz_1e21_V_per_m2": 1.25, "asymmetry": 0.0}, "Pd1": {"Vzz_1e21_V_per_m2": -0.83, "asymmetry": 0.0, "isotope": "105Pd", "quadrupole_coupling_size_MHz": 13.3, "highest_NQR_line_MHz": 3.99}, "Pd2": {"Vzz_1e21_V_per_m2": -3.78, "asymmetry": 0.18, "isotope": "105Pd", "quadrupole_coupling_size_MHz": 60.3, "highest_NQR_line_MHz": 18.0}, "Sb1": {"Vzz_1e21_V_per_m2": -25.5, "asymmetry": 0.0, "Vzz_axis": "along c", "isotope": "121Sb", "quadrupole_coupling_size_MHz": 334, "highest_NQR_line_MHz": 100}, "Sb2": {"Vzz_1e21_V_per_m2": -25.7, "asymmetry": 0.0, "Vzz_axis": "along c", "isotope": "121Sb", "quadrupole_coupling_size_MHz": 337, "highest_NQR_line_MHz": 101}, "Sb3": {"Vzz_1e21_V_per_m2": -20.6, "asymmetry": 0.26, "Vzz_axis": "at right angles to c", "isotope": "121Sb", "quadrupole_coupling_size_MHz": 271, "highest_NQR_line_MHz": 80.1}}}, "ground_state": {"method": "r²SCAN+rVV10", "program": "our DFT code", "energy_above_hull_meV_per_atom": 77, "magnetic_order": "none"}, "notes_on_the_results": {"notes": ["By Löwdin's projections, Sb1's p orbital along the axis of Vzz holds 1.29 electrons, and the two across it 1.03 each on average; Sb2's p orbital along the axis of Vzz holds 1.29 electrons, and the two across it 1.03 each on average; Sb3's p orbital along the axis of Vzz holds 1.35 electrons, and the two across it 1.24 each on average. These counts move charge from anions to cations, so they compare only between sites with like neighbours, and to about 0.03 electron. In our tests such counts followed large changes of a gradient, but not always those of about 10%.", "The gradient at Pd1 and Pd2 is what is left of large parts that cancel. In our repeats of gradients over 0.3 × 10²¹ V/m² that passed our other checks, our DFT code's and VASP's sizes differed by over a quarter at 3 of 36 sites of Pd and 12 of 55 of Pt.", "At Ba, Y, Pd1 and Pd2, a coarser mesh of k-points may change the gradient by up to a quarter, or by 0.04 × 10²¹ V/m² where it is small."]}, "run_times": {"this_property": ["Our DFT code, r²SCAN+rVV10 single point with electric field gradients, 2 runs (10 atoms): 22 s (726 k-points) and 32 s (1,440 k-points) on 16 vCPUs (AMD EPYC).", "Our DFT code, r²SCAN+rVV10 single point (10 atoms, 384 k-points): 53 s on 4 vCPUs (AMD EPYC).", "Together these used 18 vCPU-minutes."]}}